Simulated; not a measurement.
{"series": "Monolayers with Se as an interstitial", "what_changes": "the host", "about": "These values are gathered from the members' own records, and the series may have further members that aren't given here. A pair of members is compared in the methods that have both. The methods disagree on it if two put it in opposite orders, each by more than any stated margin, and it's otherwise too close to tell if one is within that margin. Signs are counted likewise. A percentage is null where the mean size is within the margin. Agreement between methods doesn't show that they're right.", "quantities": [{"quantity": "the neutral defect's formation energy, with every element from its own phase, in eV", "methods_and_checks": ["Plane-wave DFT, of single defects or pairs in free-standing monolayers, in cells of 72 to 252 sites at Γ, with no spin–orbit coupling. Each charge's lowest shape and spin was searched for, and charged cells are corrected to a lone defect. HSE06, r²SCAN+rVV10 and rev-vdW-DF2 are relaxed on their own lattices. The screened hybrid, whose exact exchange follows the sheet's screening, is a single point on HSE06's structure. X_Y is X on a site of Y, v a vacancy, ad an adatom and i an interstitial. The levels missed their lab check, by about 15% of the gap against 12 that were measured on substrates, and ordered those no better than chance. HSE06's type of doping was right in 24 of 26 cases. No formation energy was checked against a measurement."], "members": [{"member": "Se_i in WSe₂", "note": "At the charge 0 the same atoms were 4.9 eV lower as another defect, in HSE06, which isn't counted.", "HSE06": 6.3, "r²SCAN+rVV10": 6.11, "rev-vdW-DF2": 5.81}, {"member": "Se_i in MoSe₂", "note": "At the charge 0 the same atoms were 4.2 eV lower as another defect, in HSE06, which isn't counted.", "HSE06": 5.54, "r²SCAN+rVV10": 5.47, "rev-vdW-DF2": 5.29}, {"member": "Se_i in InSe", "HSE06": 0.07, "r²SCAN+rVV10": 0.04, "rev-vdW-DF2": 0.19}, {"member": "Se_i in PtSe₂", "note": "The defect overlaps its images, so this value depends on the cell's size. In r²SCAN+rVV10 it moves by +0.23 eV from Γ to the zone's boundary. At the charge 0 the same atoms were 2.4 eV lower as another defect, in HSE06, which isn't counted.", "HSE06": 3.1, "r²SCAN+rVV10": 2.84, "rev-vdW-DF2": 2.39}, {"member": "Se_i in GaSe", "HSE06": 0.6, "r²SCAN+rVV10": 0.68, "rev-vdW-DF2": 0.67}, {"member": "Se_i in MoSSe", "note": "At the charge 0 the same atoms were 5.2 eV lower as another defect, in HSE06, which isn't counted.", "HSE06": 6.42, "r²SCAN+rVV10": 6.22, "rev-vdW-DF2": 5.95}, {"member": "Se_i in WSSe", "note": "At the charge 0 the same atoms were 5.7 eV lower as another defect, in HSE06, which isn't counted.", "HSE06": 7.06, "r²SCAN+rVV10": 6.91, "rev-vdW-DF2": 6.56}], "agreement": {"margin": 0.1, "all methods": {"on_each_member's_sign": {"agree": 6, "disagree": 0, "too_close_to_tell": 1}, "on_each_pair's_order": {"agree": 21, "disagree": 0}}, "r²SCAN+rVV10 against HSE06": {"on_each_member's_sign": {"agree": 6, "disagree": 0, "too_close_to_tell": 1}, "on_each_pair's_order": {"agree": 21, "disagree": 0}, "mean_difference": -0.117, "mean_absolute_difference_as_percent_of_the_mean_size": 3.4, "mean_absolute_difference_in_changes_between_members_as_percent_of_their_mean_size": 4.1}, "rev-vdW-DF2 against HSE06": {"on_each_member's_sign": {"agree": 6, "disagree": 0, "too_close_to_tell": 1}, "on_each_pair's_order": {"agree": 21, "disagree": 0}, "mean_difference": -0.319, "mean_absolute_difference_as_percent_of_the_mean_size": 9.0, "mean_absolute_difference_in_changes_between_members_as_percent_of_their_mean_size": 10.8}}}, {"quantity": "the (+1/0) level, in eV above the middle of each method's own gap", "methods_and_checks": ["Plane-wave DFT, of single defects or pairs in free-standing monolayers, in cells of 72 to 252 sites at Γ, with no spin–orbit coupling. Each charge's lowest shape and spin was searched for, and charged cells are corrected to a lone defect. HSE06, r²SCAN+rVV10 and rev-vdW-DF2 are relaxed on their own lattices. The screened hybrid, whose exact exchange follows the sheet's screening, is a single point on HSE06's structure. X_Y is X on a site of Y, v a vacancy, ad an adatom and i an interstitial. The levels missed their lab check, by about 15% of the gap against 12 that were measured on substrates, and ordered those no better than chance. HSE06's type of doping was right in 24 of 26 cases. No formation energy was checked against a measurement."], "members": [{"member": "Se_i in WSe₂", "note": "HSE06's gap is 2.08 eV. At the charge 0 the same atoms were 4.9 eV lower as another defect, in HSE06, which isn't counted.", "HSE06": -0.34, "screened hybrid": -0.29, "r²SCAN+rVV10": -0.27, "rev-vdW-DF2": -0.33}, {"member": "Se_i in MoSe₂", "note": "HSE06's gap is 1.98 eV. At the charge +1 the same atoms were 1.8 eV lower as another defect, in r²SCAN+rVV10's rough search, which isn't counted. At the charge 0 the same atoms were 4.2 eV lower as another defect, in HSE06, which isn't counted.", "HSE06": -0.37, "screened hybrid": -0.28, "r²SCAN+rVV10": -0.25, "rev-vdW-DF2": -0.27}, {"member": "Se_i in InSe", "note": "HSE06's gap is 2.27 eV.", "HSE06": -1.13, "screened hybrid": -1.16, "r²SCAN+rVV10": -1.19, "rev-vdW-DF2": -0.94}, {"member": "Se_i in PtSe₂", "note": "HSE06's gap is 1.98 eV. At the charge +1 the same atoms were 1.6 eV lower as another defect, in HSE06, which isn't counted. At the charge 0 the same atoms were 2.4 eV lower as another defect, in HSE06, which isn't counted.", "HSE06": -0.61, "screened hybrid": -0.56, "r²SCAN+rVV10": -0.58, "rev-vdW-DF2": -0.57}, {"member": "Se_i in GaSe", "note": "HSE06's gap is 2.85 eV. In HSE06 and the screened hybrid the perfect sheet's own level for trapped holes is deeper than this one or within 0.2 eV of it, so in this step the defect holds them little better, if at all.", "HSE06": -1.54, "screened hybrid": -1.57, "r²SCAN+rVV10": -1.52, "rev-vdW-DF2": -1.18}, {"member": "Se_i in MoSSe", "note": "HSE06's gap is 2.10 eV. At the charge +1 the same atoms were 3.1 eV lower as another defect, in HSE06, which isn't counted. At the charge 0 the same atoms were 5.2 eV lower as another defect, in HSE06, which isn't counted. This interstitial is highly metastable, and pushes one of the host's atoms off its site at only some charges. Each form is the lowest that stayed inside the sheet, so its levels and its stable and mid-gap charges may join different centres, and depend on which forms count.", "HSE06": -0.43, "screened hybrid": -0.49, "r²SCAN+rVV10": -0.43, "rev-vdW-DF2": -0.54}, {"member": "Se_i in WSSe", "note": "HSE06's gap is 2.24 eV. At the charge +1 the same atoms were 3.6 eV lower as another defect, in HSE06, which isn't counted. At the charge 0 the same atoms were 5.7 eV lower as another defect, in HSE06, which isn't counted. This interstitial is highly metastable, and pushes one of the host's atoms off its site at only some charges. Each form is the lowest that stayed inside the sheet, so its levels and its stable and mid-gap charges may join different centres, and depend on which forms count.", "HSE06": -0.76, "screened hybrid": -0.71, "r²SCAN+rVV10": -0.63, "rev-vdW-DF2": -0.74}], "agreement": {"margin": 0.1, "all methods": {"on_each_member's_sign": {"agree": 7, "disagree": 0}, "on_each_pair's_order": {"agree": 16, "disagree": 0, "too_close_to_tell": 5}}, "screened hybrid against HSE06": {"on_each_member's_sign": {"agree": 7, "disagree": 0}, "on_each_pair's_order": {"agree": 17, "disagree": 0, "too_close_to_tell": 4}, "mean_difference": 0.0171, "mean_absolute_difference_as_percent_of_the_mean_size": 6.9, "mean_absolute_difference_in_changes_between_members_as_percent_of_their_mean_size": 12.7}, "r²SCAN+rVV10 against HSE06": {"on_each_member's_sign": {"agree": 7, "disagree": 0}, "on_each_pair's_order": {"agree": 17, "disagree": 0, "too_close_to_tell": 4}, "mean_difference": 0.0443, "mean_absolute_difference_as_percent_of_the_mean_size": 8.3, "mean_absolute_difference_in_changes_between_members_as_percent_of_their_mean_size": 15.8}, "rev-vdW-DF2 against HSE06": {"on_each_member's_sign": {"agree": 7, "disagree": 0}, "on_each_pair's_order": {"agree": 17, "disagree": 0, "too_close_to_tell": 4}, "mean_difference": 0.0871, "mean_absolute_difference_as_percent_of_the_mean_size": 16.0, "mean_absolute_difference_in_changes_between_members_as_percent_of_their_mean_size": 33.9}}}, {"quantity": "the (0/-1) level, in eV above the middle of each method's own gap", "methods_and_checks": ["Plane-wave DFT, of single defects or pairs in free-standing monolayers, in cells of 72 to 252 sites at Γ, with no spin–orbit coupling. Each charge's lowest shape and spin was searched for, and charged cells are corrected to a lone defect. HSE06, r²SCAN+rVV10 and rev-vdW-DF2 are relaxed on their own lattices. The screened hybrid, whose exact exchange follows the sheet's screening, is a single point on HSE06's structure. X_Y is X on a site of Y, v a vacancy, ad an adatom and i an interstitial. The levels missed their lab check, by about 15% of the gap against 12 that were measured on substrates, and ordered those no better than chance. HSE06's type of doping was right in 24 of 26 cases. No formation energy was checked against a measurement."], "members": [{"member": "Se_i in WSe₂", "note": "HSE06's gap is 2.08 eV. At the charge 0 the same atoms were 4.9 eV lower as another defect, in HSE06, which isn't counted. At the charge -1 the same atoms were 2.1 eV lower as another defect, in r²SCAN+rVV10's rough search, which isn't counted.", "HSE06": 0.8, "screened hybrid": 0.79, "r²SCAN+rVV10": 0.78, "rev-vdW-DF2": 0.76}, {"member": "Se_i in MoSe₂", "note": "HSE06's gap is 1.98 eV. At the charge 0 the same atoms were 4.2 eV lower as another defect, in HSE06, which isn't counted. At the charge -1 the same atoms were 2.8 eV lower as another defect, in HSE06, which isn't counted.", "HSE06": 0.74, "screened hybrid": 0.82, "r²SCAN+rVV10": 0.81, "rev-vdW-DF2": 0.83}, {"member": "Se_i in InSe", "note": "No such level was found in or near the gap."}, {"member": "Se_i in PtSe₂", "note": "HSE06's gap is 1.98 eV. At the charge 0 the same atoms were 2.4 eV lower as another defect, in HSE06, which isn't counted. At the charge -1 the same atoms were 1.7 eV lower as another defect, in HSE06, which isn't counted.", "HSE06": 0.53, "screened hybrid": 0.55, "r²SCAN+rVV10": 0.54, "rev-vdW-DF2": 0.6}, {"member": "Se_i in GaSe", "note": "HSE06's gap is 2.85 eV.", "HSE06": 1.48, "screened hybrid": 1.43, "r²SCAN+rVV10": 1.35}, {"member": "Se_i in MoSSe", "note": "HSE06's gap is 2.10 eV. At the charge 0 the same atoms were 5.2 eV lower as another defect, in HSE06, which isn't counted. At the charge -1 the same atoms were 3.3 eV lower as another defect, in HSE06, which isn't counted. This interstitial is highly metastable, and pushes one of the host's atoms off its site at only some charges. Each form is the lowest that stayed inside the sheet, so its levels and its stable and mid-gap charges may join different centres, and depend on which forms count.", "HSE06": 0.95, "screened hybrid": 1.16, "r²SCAN+rVV10": 1.08, "rev-vdW-DF2": 1.2}, {"member": "Se_i in WSSe", "note": "HSE06's gap is 2.24 eV. At the charge 0 the same atoms were 5.7 eV lower as another defect, in HSE06, which isn't counted. At the charge -1 the same atoms were 3.6 eV lower as another defect, in HSE06, which isn't counted. This interstitial is highly metastable, and pushes one of the host's atoms off its site at only some charges. Each form is the lowest that stayed inside the sheet, so its levels and its stable and mid-gap charges may join different centres, and depend on which forms count.", "HSE06": 1.2, "screened hybrid": 1.2, "r²SCAN+rVV10": 1.15, "rev-vdW-DF2": 1.11}], "agreement": {"margin": 0.1, "all methods": {"on_each_member's_sign": {"agree": 6, "disagree": 0}, "on_each_pair's_order": {"agree": 13, "disagree": 0, "too_close_to_tell": 2}}, "screened hybrid against HSE06": {"on_each_member's_sign": {"agree": 6, "disagree": 0}, "on_each_pair's_order": {"agree": 13, "disagree": 0, "too_close_to_tell": 2}, "mean_difference": 0.0417, "mean_absolute_difference_as_percent_of_the_mean_size": 6.5, "mean_absolute_difference_in_changes_between_members_as_percent_of_their_mean_size": 25.3}, "r²SCAN+rVV10 against HSE06": {"on_each_member's_sign": {"agree": 6, "disagree": 0}, "on_each_pair's_order": {"agree": 13, "disagree": 0, "too_close_to_tell": 2}, "mean_difference": 0.00167, "mean_absolute_difference_as_percent_of_the_mean_size": 7.2, "mean_absolute_difference_in_changes_between_members_as_percent_of_their_mean_size": 26.9}, "rev-vdW-DF2 against HSE06": {"on_each_member's_sign": {"agree": 5, "disagree": 0}, "on_each_pair's_order": {"agree": 8, "disagree": 0, "too_close_to_tell": 2}, "mean_difference": 0.056, "mean_absolute_difference_as_percent_of_the_mean_size": 12.8, "mean_absolute_difference_in_changes_between_members_as_percent_of_their_mean_size": 52.3}}}]}